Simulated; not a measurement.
{"film": "amorphous La₂O₃", "guest": "Ni", "method": "Plane-wave PAW DFT in our DFT code, at Γ, in fixed periodic cells with one added atom of the guest. Many starts were proposed by a learned potential, and r²SCAN found every structure here, with a cutoff of 330 eV, coarse grids and a held total spin. Energies are single points at those structures, with a free spin and the program's search for lower electronic states, in r²SCAN, r²SCAN+rVV10 and PBEsol at 570 eV, and in HSE06 and DD-PBE0 at 510 eV. (The cutoffs are smooth, and the program's warnings quote their upper ends, 10% higher.) Another method may prefer another site, spin or path than r²SCAN's. DD-PBE0 is PBE0 with 1/ε∞ of exact exchange, here 0.24. A full shell with a wide gap was tested for a magnetic state only in r²SCAN. There is no spin–orbit coupling, and no thermal or zero-point term. A cell's highest filled and lowest empty Kohn–Sham levels are given where they lie at the guest, shifted for its images, which can put them outside the gap.", "cells": "The film is modelled by 6 periodic cells, with no surface, which were chosen from 9 for a low energy and a wide gap. First the learned potential PET-MAD-S 1.6 quenched them from the melt at a median rate of about 400 K/ps, with springs to keep hot anions from pairing. r²SCAN, in an earlier build of our DFT code, then aged each by keeping whichever of over 100 local disturbances lowered it, and r²SCAN+rVV10 relaxed it to zero stress. This record uses 3 of them.", "check_against_measurements": "We found no measured energy of solution or charge level to check these against. Ten ions' bonds in silica, two silicate glasses and As₂Se₃ were a mean of 3.7% from those in X-ray absorption, and mostly too long, which missed our mark of 3%. The measured ions have compensating charges nearby, which these lack, and six are in a glass of another composition.", "known_errors": "Cells scatter by a median 0.14 eV, and in 10 trials another seed's first search moved the stablest energy by a mean of 0.15 eV (each about 6% of a typical one), and at worst by 0.65 eV. In cells four times as large, 9 energies at charge +1 moved by a mean of 0.02 eV (about 1%), 16 at +2 by 0.10 eV (2%), and 10 at higher charges by 0.25 eV (5%), and at worst by 0.53 eV. About a tenth of charged sites have a potential that is centred away from the guest, and can be further off. VASP's r²SCAN, at the same structures, differed from 21 energies of solution by a mean of 0.04 eV (1.5%). A search twice as hard found a site over 0.1 eV lower for 16 of 81 charges, and ended that much higher for 3. Real films have rarer and deeper sites, and other defects, than a few small cells do, and their density may differ.", "film_alone": {"atoms_in_a_cell": {"La": 42, "O": 63}, "density_g_per_cm3": 6.22, "r²SCAN_permittivity_at_Γ_as_a_median_of_three_cells": {"static": 26.45, "optical": 4.24}, "gap_at_Γ_eV": {"r²SCAN": 3.78, "r²SCAN+rVV10": 3.69, "PBEsol": 3.3, "HSE06": 4.79, "DD-PBE0": 5.44}}, "definitions": "An energy of solution is that of moving one atom from its own crystal (ferromagnetic fcc Ni, relaxed in each semilocal method on a dense mesh), or from the vacuum, to the lowest site found in a cell. Any electrons go to or from the middle of that method's gap. A real contact sets another Fermi level, and each eV higher adds the charge × 1 eV, so a negative energy needn't mean that the metal dissolves. A charge is the whole cell's, and needn't be the guest's oxidation state. Its images are corrected by Kumagai and Oba's scheme. Charges from −1 to +3 were tried. A learned potential relaxed over 100 starts in a cell, in its voids and its bonds, and at each charge r²SCAN relaxed the lowest few and some others. In cell 3 r²SCAN also started from low sites found there for Pt, Mo and Co. The guest replaces no atom, so a slow reaction with the film could end lower. A charge has values only if r²SCAN leaves no loose electron, hole or spin in the film in at least half of the cells, though the film's own bonds may take up or give a pair of electrons. A level under 0 or over the gap lies in a band. Two of the film's atoms count as bonded up to 0.33 Å over their covalent radii's sum, unless both are Si, Ge, B or P and they share two or more N, O or C neighbours. A bond is listed as broken or made only if their distance also changes by over 0.5 Å, and a metal's contacts with metals, Si or Ge aren't listed.", "references'_moments_μB": {"the_free_atom": 2.0, "an_atom_of_its_crystal": {"r²SCAN": 0.7, "r²SCAN+rVV10": 0.7, "PBEsol": 0.6}}, "methods_agree_on": {"the_sign_from_its_crystal": true, "the_sign_from_the_free_atom": true}, "doubts": ["Some of these results are doubtful; see the notes after them."], "notes_on_the_results": {"doubts": ["At charge 0 in cell 2, in r²SCAN, r²SCAN+rVV10, PBEsol, HSE06 and DD-PBE0, an electron lies in the film, away from the guest.", "At charge 0 in cell 2, the film ends 3.12 eV lower in r²SCAN once the guest is taken out again, and that gain isn't counted.", "At charge +1 in cell 2, the film ends 2.97 eV lower in r²SCAN once the guest is taken out again, and that gain isn't counted.", "At charge +2 in cell 2, the film ends 2.97 eV lower in r²SCAN once the guest is taken out again, and that gain isn't counted.", "At charge +2, the cells' sites rank quite differently in PBEsol than in r²SCAN, so the mean there is probably too high, and its levels unsure.", "At charge +3 in cell 2, a site that was lower only by the film's own settling was passed over."]}, "run_times": ["the guest's starting places, by geometry alone, 3 runs: 9 to 12 s each on 4 vCPUs (Intel Xeon).", "relaxations with a learned potential, and not DFT, 30 runs (106 atoms): 6 to 17 s each on one shared H100.", "relaxations at each charge, in r²SCAN at the searches' cutoff, in our DFT code, 3 runs (106 atoms): 397 to 461 s each on one H100.", "single points in r²SCAN, then r²SCAN+rVV10, then PBEsol, with the search for lower states, in our DFT code, 15 runs (105 to 106 atoms): 83 to 2,345 s each on 8 vCPUs (AMD EPYC, AMD EPYC 9755, Intel Xeon).", "single points in HSE06, then DD-PBE0, with the search for lower states, in our DFT code, 3 runs (105 atoms): 14 to 15 s each on one H200.", "relaxations of the film with the guest taken out, in r²SCAN at the searches' cutoff, in our DFT code, 8 runs (105 atoms): 300 to 1,898 s each on 4 vCPUs (AMD EPYC 9755, Intel Xeon).", "single points in HSE06, then DD-PBE0, with the search for lower states, in our DFT code, 12 runs (106 atoms): 32 to 92 s each on one H100.", "relaxations at each charge, in r²SCAN at the searches' cutoff, in our DFT code, 5 runs (106 atoms): 1,170 to 4,848 s each on 4 vCPUs (AMD EPYC, AMD EPYC 9755).", "single points in r²SCAN, with the search for lower states, in our DFT code, 6 runs (105 atoms): 94 to 562 s each on 8 vCPUs (AMD EPYC 9755).", "the free atom in r²SCAN, in our DFT code (1 atoms): 366 s on 8 vCPUs (AMD EPYC).", "the free atom in r²SCAN+rVV10, in our DFT code (1 atoms): 402 s on 8 vCPUs (AMD EPYC).", "the free atom in PBEsol, in our DFT code (1 atoms): 344 s on 8 vCPUs (AMD EPYC).", "the free atom in HSE06, in our DFT code (1 atoms): 171 s on 8 vCPUs (AMD EPYC).", "the free atom in DD-PBE0, in our DFT code (1 atoms): 224 s on 8 vCPUs (AMD EPYC).", "the guest's own crystal, relaxed in r²SCAN, in our DFT code (1 atoms): 9 s on 8 vCPUs (AMD EPYC).", "the guest's own crystal, relaxed in r²SCAN+rVV10, in our DFT code (1 atoms): 8 s on 8 vCPUs (AMD EPYC).", "the guest's own crystal, relaxed in PBEsol, in our DFT code (1 atoms): 8 s on 8 vCPUs (AMD EPYC)."]}